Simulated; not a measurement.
{"formula": "Ca8ZnIn2", "space_group": "C2/m", "property": "relaxed structure and formation energy", "method": {"name": "r²SCAN", "program": "dft", "known_error": "On alloys and other crystals with few anions or none in our tests, it missed measured formation enthalpies by 0.05 eV per atom and volumes by 1.5% on average. Its competing phases and elements may have used one too. Put on one zero, their energies agreed within 0.13 meV per atom in nine of ten, but about one magnetic run in fifty ended in another state."}, "notes": ["A learned potential took the relaxation's first steps, and DFT finished it. No distortion of lower symmetry was looked for, except any that an order of spins or orbitals brings, so the crystal may be unstable against one.", "The hull is built from a list of measured and predicted phases of these elements, in the same method. Most of those were relaxed by a learned potential and then loosely by DFT, which in a few left the potential's cell as it was.", "The states at the Fermi level are averaged over about 0.1 eV.", "A label such as Ca1 counts that element's sites, in the structure's order.", "The formation energy is relative to fcc Ca, hcp Zn and tetragonal In.", "Our list of phases has no other structure of this formula, so none was compared."], "caution": "Some of these results are doubtful; see the notes after them.", "values": {"formation_energy_eV_per_atom": -0.318, "energy_above_hull_meV_per_atom": 10, "cohesive_energy_eV_per_atom": 2.4, "band_gap_eV": 0.0, "states_at_fermi_level_per_eV_per_atom": 0.39, "unenhanced_sommerfeld_coefficient_mJ_per_K2_per_mol_of_atoms": 0.93, "density_g_per_cm3": 2.83, "volume_Å3_per_atom": 32.88, "magnetic_order": "ferrimagnetic", "kind_of_order_is_decided_in_this_method": true, "net_moment_μB_per_formula_unit": 0.0, "dimensions_of_bonding": 3, "is_polar": false, "nearest_neighbours_Å": {"Ca–Zn": 3.15, "Ca–In": 3.2}, "neighbours": {"Ca1": "1 Zn at 3.15 Å, 2 In at 3.39 Å and 6 Ca (2 at 3.59, 2 at 3.61 and 2 at 3.74 Å)", "Ca2": "1 Zn at 3.18 Å, 3 In (1 at 3.25 and 2 at 3.40 Å) and 6 Ca at 3.61 to 3.67 Å", "Ca3": "3 In (1 at 3.20 and 2 at 3.51 Å) and 10 Ca at 3.61 to 4.13 Å", "Ca4": "1 In at 3.23 Å, 2 Zn at 3.26 Å and 8 Ca at 3.59 to 4.13 Å", "Zn": "8 Ca (2 at 3.15, 2 at 3.18 and 4 at 3.26 Å) [cube]", "In": "9 Ca at 3.20 to 3.51 Å"}, "lowest_mixture_of_other_formulas": [{"formula": "Ca8In3", "space_group": "P-1", "share_of_atoms": 0.667, "formation_energy_eV_per_atom": -0.423, "structure_is_from": "the Materials Project"}, {"formula": "Ca2Zn", "space_group": "I4/mmm", "share_of_atoms": 0.273, "formation_energy_eV_per_atom": -0.171, "structure_is_by_analogy": true}, {"formula": "Ca", "share_of_atoms": 0.061}], "energy_above_that_mixture_meV_per_atom": 10}, "structure": {"cell": {"a": 18.936, "b": 5.448, "c": 7.463, "beta": 110.04}, "sites": [["Ca", "4i", 0.0977, 0, 0.4376], ["Ca", "4i", 0.1607, 0, 0.9525], ["Ca", "4i", 0.2969, 0, 0.7059], ["Ca", "4i", 0.4763, 0, 0.2133], ["Zn", "2a", 0, 0, 0], ["In", "4i", 0.3209, 0, 0.3018]], "relaxed_in": "r²SCAN", "before_relaxation": {"source": "a calculated one from the Alexandria database", "space_group": "C2/m", "cell": {"a": 18.934, "b": 5.446, "c": 7.511, "beta": 110.02}, "sites": [["Ca", "4i", 0.0976, 0, 0.4416], ["Ca", "4i", 0.1614, 0, 0.9523], ["Ca", "4i", 0.2982, 0, 0.7068], ["Ca", "4i", 0.4764, 0, 0.2156], ["Zn", "2a", 0, 0, 0], ["In", "4i", 0.3206, 0, 0.3018]]}}, "notes_on_the_results": {"notes": ["The relaxed crystal is itself among the listed phases, one from Alexandria.", "DFT often gives a metal weak moments that the real one lacks, so this one's may not be real."]}, "run_times": {"relaxation_and_ground_state": ["The learned potential PET-MAD, first guess at the structure, which DFT may not use (11 atoms): 15 s on 4 vCPUs (AMD EPYC).", "r²SCAN single point, 2 runs (11 atoms): 19 s (120 k-points, light settings) and 28 s (24 k-points, spin-polarised) on 4 vCPUs (AMD EPYC).", "r²SCAN single point, 10 runs: from 17 s to 70 s (both of those: 11 atoms, 120 k-points, spin-polarised, light settings) on 16 vCPUs (AMD EPYC), summing to 5.9 min.", "r²SCAN relaxation (11 atoms, 135 k-points, spin-polarised, 4 steps): 49 s on 16 vCPUs (AMD EPYC).", "r²SCAN single point with band energies (11 atoms, 243 k-points, bands at 164 k-points, spin-polarised): 82 s on 16 vCPUs (AMD EPYC).", "Together these used 2.2 vCPU-hours."]}}